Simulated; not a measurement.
{"material": "amorphous Sb₂₅Si₂₀Te₅₅", "family": "chalcogenide glasses", "design": {"Ge": 0, "As": 0, "Sb": 25, "Si": 20, "Ga": 0, "chalcogens": {"Te": 100}}, "nominal_atomic_percent": {"Sb": 25, "Si": 20, "Te": 55.0}, "method": "One small cell of this glass, which a learned potential quenched from the melt. r²SCAN-D3 in the DFT code relaxed the atoms without spin, in a cell whose volume the potential had set, and HSE06 was run on the result. A gap lies between a cell's highest filled and lowest empty levels at Γ. The gap without tail states leaves about four orbitals per hundred atoms out of each band. The formation energy is from the elements' crystals, with no correction. The quench is many orders of magnitude faster than any real melt's, and the glass has no hydrogen or pores, so a deposited film may be denser or lighter. This composition may crystallise or unmix when it is really melted. In tests r²SCAN-D3 lowered the potential's resting cells by 20 to 75 meV/atom, so the potential's structures are approximate. No glass with Sb and without Ge was compared with measurements. In such selenides this potential has given Sb four Se at 2.72 Å, where measured Ge–Ga–Sb–Se glasses have three at 2.58 Å, so this network may be its artefact.", "check_against_measurements": "None of these values has been checked against measurements.", "atoms_in_the_cell": {"Sb": 20, "Si": 16, "Te": 44}, "shows_crystalline_order": false, "formation_energy_ev_per_atom": 0.01, "r2scan_gap_ev": 0.817, "r2scan_gap_without_tail_states_ev": 1.234, "hse06_gap_ev": 1.094, "hse06_gap_without_tail_states_ev": 1.554, "relaxation": {"converged": true, "steps": 15, "energy_change_ev": -3.409, "largest_force_left_ev_per_angstrom": 0.04}, "structure_from_the_learned_potential": {"cubic_cell_side_angstrom": 14.103, "positions_angstrom": {"Sb": [[12.628, 0.35, 5.04], [13.717, 3.486, 1.798], [10.607, 3.5, 12.956], [4.377, 1.758, 6.927], [11.814, 5.269, 9.036], [12.875, 9.347, 9.52], [0.621, 5.217, 5.766], [12.014, 7.797, 4.891], [2.59, 9.539, 1.453], [5.174, 13.151, 7.632], [8.18, 3.706, 9.19], [10.252, 3.684, 7.128], [0.632, 4.844, 12.241], [12.273, 8.93, 13.376], [3.097, 4.306, 9.189], [1.886, 0.354, 10.081], [0.672, 13.958, 1.812], [6.844, 2.075, 5.452], [0.56, 9.503, 11.826], [12.764, 12.078, 8.559]], "Si": [[9.362, 0.833, 1.472], [6.019, 10.0, 11.12], [6.612, 3.163, 1.189], [5.779, 9.058, 13.373], [7.744, 0.163, 14.069], [0.922, 0.161, 6.254], [7.204, 12.058, 11.052], [13.304, 10.549, 2.514], [5.713, 7.398, 8.423], [0.205, 11.93, 12.707], [5.917, 8.922, 3.034], [6.954, 6.993, 2.086], [6.6, 0.108, 3.753], [3.014, 0.464, 5.112], [8.313, 7.668, 5.564], [7.34, 1.354, 12.133]], "Te": [[5.328, 5.012, 2.327], [12.717, 3.247, 10.96], [7.57, 8.741, 9.499], [5.606, 0.703, 1.358], [7.777, 14.053, 7.178], [6.515, 3.631, 12.797], [6.74, 5.937, 6.597], [3.361, 5.096, 6.347], [1.174, 6.286, 9.871], [14.052, 8.199, 1.84], [11.458, 10.483, 4.205], [13.33, 13.589, 10.999], [4.711, 12.589, 4.657], [7.214, 9.885, 5.007], [3.873, 8.925, 7.627], [7.736, 7.493, 13.815], [12.298, 3.049, 4.228], [1.365, 12.155, 7.658], [10.636, 9.864, 11.115], [1.172, 11.774, 3.552], [0.364, 8.029, 6.269], [9.366, 1.489, 10.624], [5.641, 10.746, 1.239], [8.953, 13.244, 3.341], [3.726, 10.272, 10.081], [5.595, 14.034, 10.91], [1.379, 5.39, 3.035], [11.968, 5.379, 0.579], [2.523, 1.723, 3.006], [8.89, 3.183, 2.301], [11.243, 1.05, 7.446], [8.989, 11.981, 9.232], [5.123, 5.935, 10.372], [9.553, 5.684, 10.714], [9.104, 6.599, 3.41], [2.24, 13.002, 13.746], [3.635, 7.718, 13.576], [2.515, 2.722, 11.826], [8.508, 12.028, 13.248], [0.797, 2.032, 8.032], [11.556, 1.063, 0.254], [10.274, 8.003, 7.153], [3.611, 8.319, 3.8], [12.355, 11.663, 0.361]]}}, "structure_relaxed_by_dft": {"cubic_cell_side_angstrom": 14.103, "positions_angstrom": {"Sb": [[13.437, 0.052, 4.255], [13.542, 3.438, 2.018], [10.359, 3.913, 12.951], [4.725, 1.624, 7.224], [11.537, 5.344, 9.149], [12.866, 9.058, 9.688], [0.604, 5.161, 5.886], [12.28, 7.94, 4.708], [2.78, 9.681, 1.42], [5.445, 12.993, 7.701], [7.95, 3.411, 9.124], [10.063, 3.666, 7.154], [0.487, 4.476, 12.059], [11.48, 8.725, 13.645], [3.137, 4.125, 9.112], [1.636, 14.044, 10.143], [1.007, 0.902, 2.08], [7.02, 2.28, 5.588], [14.056, 9.0, 12.398], [12.61, 11.779, 8.623]], "Si": [[9.445, 1.047, 1.386], [5.964, 10.07, 11.042], [6.583, 3.327, 1.252], [5.709, 8.991, 13.229], [7.765, 0.289, 14.083], [1.148, 14.013, 6.172], [7.299, 12.065, 11.102], [13.615, 10.864, 2.587], [5.548, 7.482, 8.293], [0.047, 11.573, 12.877], [5.989, 8.953, 3.004], [7.066, 7.059, 2.024], [6.833, 0.332, 3.916], [3.324, 0.526, 5.362], [8.435, 7.777, 5.426], [7.23, 1.423, 12.139]], "Te": [[5.283, 5.215, 2.335], [12.331, 3.177, 10.954], [7.32, 8.975, 9.23], [5.664, 0.857, 1.538], [8.139, 0.041, 7.298], [6.277, 3.643, 12.857], [6.654, 6.235, 6.35], [3.346, 5.021, 6.454], [0.958, 5.851, 9.617], [0.048, 8.541, 1.784], [11.872, 10.693, 4.425], [13.058, 13.193, 11.074], [5.014, 12.692, 4.754], [7.45, 10.008, 4.799], [3.766, 9.139, 7.642], [7.751, 7.537, 13.723], [12.26, 2.668, 4.39], [1.149, 11.819, 7.499], [10.406, 9.035, 11.062], [1.626, 11.841, 3.45], [0.462, 8.003, 6.288], [9.302, 1.53, 10.739], [5.715, 10.693, 1.125], [9.148, 13.466, 3.299], [3.534, 10.226, 10.231], [5.543, 13.934, 11.051], [1.185, 5.4, 3.168], [11.98, 5.895, 0.12], [2.915, 2.27, 3.642], [8.903, 3.353, 2.231], [11.103, 1.114, 7.412], [9.079, 12.055, 9.339], [5.135, 5.874, 10.152], [9.023, 5.729, 10.341], [9.247, 6.711, 3.268], [2.384, 12.279, 13.135], [3.526, 7.807, 13.4], [2.025, 2.078, 12.041], [8.566, 12.163, 13.326], [0.779, 1.656, 8.019], [11.582, 1.414, 0.102], [10.405, 8.047, 6.961], [3.732, 8.279, 3.797], [12.452, 12.113, 0.676]]}}, "run_times": ["a learned potential's quench at 0.5 K/ps in LAMMPS, 4 melts to a run, 4 runs (400 atoms): 4,942 to 5,153 s each on 4 vCPUs (AMD EPYC).", "a learned potential's quench of 6 small cells in LAMMPS (80 atoms): 178 s on 4 vCPUs (AMD EPYC).", "r²SCAN-D3 relaxation, 6 runs (80 atoms): 146 to 1,017 s each on 16 vCPUs (Intel Xeon).", "r²SCAN-D3 single point, 6 runs (80 atoms): 12 to 20 s each on 16 vCPUs (Intel Xeon).", "HSE06 single point, 6 runs (80 atoms): 39 to 72 s each on 16 vCPUs (Intel Xeon)."]}